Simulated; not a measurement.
{"formula": "AsI3", "space_group": "R-3", "property": "effective masses", "method": {"name": "r²SCAN+rVV10 without spin–orbit coupling or phonons, as the bare bands' conductivity masses, averaged over each edge's carriers at 300 K", "program": "The DFT code and BoltzTraP2 26.3.1", "known_error": "We have no test on crystals of molecules, whose masses depend strongly on the functional, and whose real carriers often hop as small polarons."}, "notes": ["A carrier's mass is the harmonic mean over directions.", "The distance to the next band is the least at one k-point, among the states within 0.1 eV of the edge.", "Spin–orbit coupling on its heavy atoms can change the masses markedly.", "Coordinates of k are in the reciprocal axes of the conventional cell.", "The remaining notes are on the crystal's structure and ground state.", "In a crystal of molecules, the gap in r²SCAN+rVV10 was typically 35 to 45% narrower than by G₀W₀ in our tests.", "With spin–orbit coupling a gap in r²SCAN+rVV10 is usually too narrow, so it needn't be nearer the real one than the gap without."], "caution": "Some of these results are doubtful; see the notes after them.", "structure": {"cell": {"a": 7.156, "c": 20.42}, "sites": [["As", "6c", 0, 0, 0.1825], ["I", "18f", 0.0055, 0.325, 0.7495]], "relaxed_in": "r²SCAN+rVV10", "starting_structure": "a measured one from the Crystallography Open Database"}, "values": {"electron_mass_mₑ": 1.2, "electron_masses_by_direction_mₑ": {"in the ab plane": 1.1, "along c": 1.3}, "electron_density_of_states_mass_mₑ": 3.7, "effective_density_of_conduction_states_at_300_K_per_cm3": 1.8e+20, "conduction_bottom_at": "near k = (0.24, −0.1, 0.24)", "distance_to_the_next_conduction_band_eV": 0.01, "hole_mass_mₑ": 1.9, "hole_masses_by_direction_mₑ": {"in the ab plane": 1.7, "along c": 2.5}, "hole_density_of_states_mass_mₑ": 5.6, "effective_density_of_valence_states_at_300_K_per_cm3": 3.3e+20, "valence_top_at": "near k = (0.19, −0.11, 0.67)", "distance_to_the_next_valence_band_eV": 0.03}, "ground_state": {"method": "r²SCAN+rVV10", "program": "dft", "energy_above_hull_meV_per_atom": 0, "magnetic_order": "none"}, "notes_on_the_results": {"notes": ["With spin–orbit coupling the conduction bottom is at Γ, so the electrons' masses may differ from these.", "The remaining notes are on the crystal's structure and ground state.", "Its volume ends 6% smaller than in the measured structure from which it began. The calculation leaves out thermal and zero-point expansion."]}, "run_times": {"this_property": ["r²SCAN+rVV10 single point with band energies, 2 runs (8 atoms, 50 k-points): 8 s (bands at 2 k-points) and 15 s (bands at 36 k-points) on 4 vCPUs (AMD EPYC).", "r²SCAN+rVV10 single point with band energies, 5 runs (8 atoms, 50 k-points): from 11 s (bands at 262 k-points) to 16 s (bands at 255 k-points) on 16 vCPUs (AMD EPYC), summing to 66 s.", "BoltzTraP2, band interpolation and Boltzmann transport (8 atoms, 8 bands, 772 irreducible k-points): 23 s on 4 vCPUs (AMD EPYC).", "Together these used 21 vCPU-minutes."]}}